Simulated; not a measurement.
{"formula": "Hf2TiS6", "space_group": "C2/m", "property": "point defect", "of": {"defect": "Al on Ti's site"}, "method": {"name": "HSE06 supercell at one k-point, with the atoms held where r²SCAN+rVV10 left them after a search in PBEsol, and corrected for its size", "program": "VASP 6.6.1, with our DFT code for the band gap and the permittivities, and pydefect 0.10.1 for the correction"}, "notes": ["Charges from +1 to −1 were calculated, in a supercell of 54 atoms whose images lie 10.7 Å apart. There, at one mean-value k-point, away from Γ, VASP relaxed ten defect structures with PBEsol, and then, with r²SCAN+rVV10, the best at each charge that the defect held. A relaxation stops, often at its first step in the second functional, once it is predicted to gain under 4 meV more in the first or 8 meV in the second, and that gain is counted. One that runs out of steps may have up to 50 meV left. The size correction (after Kumagai and Oba) uses a static permittivity of 6 to over 200 by axis.", "VASP then ran HSE06 on three of the defect's structures and on the perfect cell, with the atoms held. Those are the states that were stable in r²SCAN or might become so, and the hybrid hasn't tested any other charge. The valence-band top is the perfect cell's highest level, moved by r²SCAN's step from its k-point to the true top, and the gap of 1.3 eV is HSE06's by our DFT code. These values leave out spin–orbit coupling, which hardly changes the ground state's gap.", "This Al has no valence electron left to give once the defect's charge is −1, so at +1 the further holes are on the host's atoms. Only the nearest neighbours are listed, so longer bonds may be left out."], "caution": "Some of these results are doubtful; see the notes after them.", "structure": {"cell": {"a": 13.21, "b": 3.564, "c": 8.495, "beta": 105.65}, "sites": [["Hf", "4i", 0.3342, 0, 0.6719], ["Ti", "2a", 0, 0, 0], ["S", "4i", 0.0262, 0, 0.2949], ["S", "4i", 0.306, 0, 0.3623], ["S", "4i", 0.3689, 0, 0.9778]], "relaxed_in": "r²SCAN+rVV10", "starting_structure": "a calculated one from the Alexandria database"}, "values": {"host_band_gap_eV": 1.31, "stable_charges": [1, -1], "further_charges_may_be_stable": true, "transition_levels": [{"charges": "+1/-1", "above_valence_band_eV": 0.02, "below_conduction_band_eV": 1.29}]}, "ground_state": {"method": "r²SCAN+rVV10", "program": "our DFT code", "energy_above_hull_meV_per_atom": 14, "magnetic_order": "none"}, "notes_on_the_results": {"notes": ["As the Fermi level rises through the gap, the defect's charge goes from +1 to −1. (+1/−1) lies 0.02 eV above the valence-band top and 1.29 eV below the conduction-band bottom. It takes more than one electron at once, but there the charge 0 lies 0.02 eV higher by a hydrogen-like estimate, so near that a negative U isn't shown.", "Counting from the valence-band top, the study from r²SCAN+rVV10's energies, in the same gap, has (0/−1) shallow, under 0.01 eV from the valence-band top by a hydrogen-like model.", "At a charge of −1, it has 6 S at 2.41 to 2.46 Å, where Ti had 6 S at 2.45 Å. At a charge of +1, it has 4 S at 2.24 to 2.29 Å, where Ti had 6 S at 2.45 Å (of which 2 S are now 3.08 to 3.39 Å away), and lies 0.8 Å off the site, and one S atom has moved 1.2 Å towards the defect's site, and two S have formed a bond of 2.10 Å.", "A charge of 0 came out stable in r²SCAN, and here its energy is only an estimate, so the level that skips it may be false.", "The level (+1/−1) lies so near the valence-band top that the charge +1 may not be stable.", "The remaining notes are on the crystal's structure and ground state.", "At its size, the gap in r²SCAN+rVV10 is typically 20 to 40% too narrow, by our tests, and can be under half the real one."], "on_the_method": {"known_error": "Only two deep acceptors' levels were checked, which were 0.06 and 0.13 eV deeper than measured."}}, "run_times": {"this_property": ["Our DFT code, r²SCAN single point, 2 runs (9 atoms): 7 s (60 k-points) and 16 s (225 k-points) on 4 vCPUs (AMD EPYC).", "Our DFT code, r²SCAN single point with band energies (9 atoms, 120 k-points, bands at 206 k-points): 10 s on 16 vCPUs (AMD EPYC).", "Our DFT code, r²SCAN single point with band energies (9 atoms, 120 k-points, bands at 52 k-points): 15 s on 4 vCPUs (AMD EPYC).", "Our DFT code, HSE06 single point with band energies (9 atoms, 96 k-points, bands at 8 k-points): 60 min on 16 vCPUs (AMD EPYC).", "Our DFT code, r²SCAN single point with band energies (9 atoms, 135 k-points, bands at 4 k-points): 9 s on 4 vCPUs (AMD EPYC).", "Our DFT code, r²SCAN DFPT Γ-point phonons, permittivity and Born charges with their ground state (9 atoms, 225 k-points, further k-points of its own for the field's response): 67 s on 16 vCPUs (AMD EPYC).", "Our DFT code, r²SCAN DFPT Γ-point phonons with their ground state (9 atoms, 960 k-points): 1.7 min on 16 vCPUs (AMD EPYC).", "pydefect, finite-size charge corrections, 18 runs: 2 to 5 s each on 4 vCPUs, summing to 56 s.", "Its runs, timed or not, include those on the perfect crystal, and the semilocal search for the defect's structures."]}}